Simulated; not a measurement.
{"formula": "Sr2Zn5In", "space_group": "Cmcm", "property": "electric field gradients and quadrupole couplings", "method": {"name": "r²SCAN", "program": "dft", "known_error": "In our tests on 74 crystals, 83 quadrupole couplings of various elements lay typically 10% from the measured ones, and within 25% four times in five, though small ones can be far off."}, "notes": ["The gradients are for atoms at rest. Vzz is the tensor's principal value of largest size. A coupling is the size of eQVzz/h, for the isotope's tabulated quadrupole moment Q (Stone, IAEA, INDC(NDS)-0833, 2021). A site's number counts its element's sites in the structure's order.", "Spin–orbit coupling is left out, which can move the gradients at and beside In. In our tests it moved some heavy elements' by next to nothing, and Bi's in Bi₂Se₃ by over half."], "values": {"sites": {"Sr1": {"Vzz_1e21_V_per_m2": -4.07, "asymmetry": 0.28, "isotope": "87Sr", "quadrupole_coupling_size_MHz": 30.0, "highest_NQR_line_MHz": 4.98}, "Sr2": {"Vzz_1e21_V_per_m2": 1.61, "asymmetry": 0.53, "isotope": "87Sr", "quadrupole_coupling_size_MHz": 11.9, "highest_NQR_line_MHz": 1.93}, "Zn1": {"Vzz_1e21_V_per_m2": 2.68, "asymmetry": 0.37, "isotope": "67Zn", "quadrupole_coupling_size_MHz": 7.9, "highest_NQR_line_MHz": 2.31}, "Zn2": {"Vzz_1e21_V_per_m2": 3.89, "asymmetry": 0.66, "isotope": "67Zn", "quadrupole_coupling_size_MHz": 11.5, "highest_NQR_line_MHz": 3.21}, "Zn3": {"Vzz_1e21_V_per_m2": 3.97, "asymmetry": 0.24, "isotope": "67Zn", "quadrupole_coupling_size_MHz": 11.7, "highest_NQR_line_MHz": 3.47}, "In": {"Vzz_1e21_V_per_m2": 8.39, "asymmetry": 0.25, "Vzz_axis": "along a", "isotope": "115In", "quadrupole_coupling_size_MHz": 157, "highest_NQR_line_MHz": 26.0}}}, "structure": {"cell": {"a": 4.541, "b": 16.991, "c": 9.377}, "sites": [["Sr", "4a", 0, 0, 0], ["Sr", "4c", 0, 0.2071, 0.25], ["Zn", "4c", 0, 0.397, 0.25], ["Zn", "8f", 0, 0.1818, 0.6113], ["Zn", "8f", 0, 0.3437, 0.5091], ["In", "4c", 0, 0.5609, 0.25]], "relaxed_in": "r²SCAN", "starting_structure": "a calculated one from the Alexandria database"}, "ground_state": {"method": "r²SCAN", "program": "dft", "energy_above_hull_meV_per_atom": 56, "magnetic_order": "none"}, "notes_on_the_results": {"notes": ["By Löwdin's projections, In's p orbital along the axis of Vzz holds 0.86 electrons, and the two across it 1.01 each on average. These counts move charge from anions to cations, so they compare only between sites with like neighbours, and to about 0.03 electron. In our tests an imbalance of under 0.2 electron followed the gradient poorly.", "At Sr1, Sr2, Zn1, Zn2 and Zn3, a coarser mesh of k-points may change the gradient by up to a quarter, or by 0.04 × 10²¹ V/m² where it is small."]}, "run_times": {"this_property": ["r²SCAN single point with electric field gradients, 2 runs (16 atoms): 18 s (270 k-points) and 27 s (540 k-points) on 16 vCPUs (AMD EPYC).", "r²SCAN single point (16 atoms, 270 k-points): 26 s on 16 vCPUs (AMD EPYC).", "Together these used 19 vCPU-minutes."]}}